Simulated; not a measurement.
{"formula": "BiSbTe", "space_group": "Pnma", "property": "optical response and colour of a metal", "method": {"name": "r²SCAN+rVV10", "program": "dft", "known_error": "In our tests on 21 metals, its reflectance near 633 nm missed the measured one by 4 percentage points in the median, but by 19 to 28 in copper, TiN and AuAl₂, and in an earlier test by 38 in VN."}, "notes": ["The spectrum is that of independent particles, without local fields or spin–orbit coupling. The free electrons' damping isn't calculated, but taken as 0.1 eV. The transitions between bands are smeared by 0.1 eV, and their lifetimes, which would smooth peaks and dips, are left out.", "A reflectance is a flat surface's at normal incidence, and the colour is that of its mirror reflection in daylight. They and ε are means over polarisations. The film is free-standing and has that mean ε, and the sunlight is AM1.5G. The sphere is far smaller than the wavelength, and a value for a range is a mean over photon energy. The dip is the lowest clear local minimum from 390 to 750 nm, and its place is only rough."], "caution": "Some of these results are doubtful; see the notes after them.", "structure": {"cell": {"a": 8.396, "b": 4.266, "c": 11.088}, "sites": [["Bi", "4c", 0.1492, 0.25, 0.2235], ["Sb", "4c", 0.1145, 0.25, 0.4924], ["Te", "4c", 0.085, 0.25, 0.8487]], "relaxed_in": "r²SCAN+rVV10", "starting_structure": "a calculated one from the Alexandria database"}, "values": {"unscreened_plasma_energy_of_free_electrons_eV": null, "polarisation_of_plasmon_and_onset": "none, as they are those of the mean ε", "lowest_plasmon_eV": null, "interband_onset_eV": null, "reflectance_percent": {"450 nm": 57, "550 nm": 55, "633 nm": 57, "650 nm": 57}, "permittivity_at_633_nm": {"ε1": 7.4, "ε2": 30}, "dip_in_reflectance": {"wavelength_nm": 550, "reflectance_percent": 55}, "interband_ε2": {"0.5 eV": 5.4, "0.75 eV": 12, "1 eV": 15, "1.25 eV": 31, "1.5 eV": 41, "2 eV": 29, "3 eV": 25, "5 eV": 4.8}, "colour_CIELAB": {"L*": 79, "a*": 1, "b*": -1, "C*": 1}, "sunlight_absorbed_by_an_opaque_piece_percent": 43, "daylight_through_a_10_nm_film_percent": 16, "width_of_hyperbolic_range_eV": 0.0, "absorption_of_a_small_sphere_in_water_um2_per_um3": {"400 to 700 nm": 8.8, "700 to 1350 nm": 2.1}, "mean_interband_ε2_from_800_to_2500_nm": 21}, "ground_state": {"method": "r²SCAN+rVV10", "program": "dft", "energy_above_hull_meV_per_atom": 64, "magnetic_order": "none"}, "notes_on_the_results": {"notes": ["In this method it is a semimetal, whose few free carriers depend on how the Fermi level is smeared. Their plasma energy comes out about 0.4 eV (0.3 along a, 0.5 along b and 0.2 along c), which is too rough to count as a value, and the plasmon gets none either.", "Up to 8 eV, the mean ε₂ of the transitions between bands has a local peak of 42 at 1.5 eV. It is already over 1 at 0.3 eV, the lowest energy that is looked at, so no onset is given.", "At 633 nm, by axis, ε is 5.6 + 37i along a, 0.35 + 34i along b and 16 + 19i along c. Depending on the polarisation, it reflects 61% along a, 62% along b and 48% along c, a contrast of 14 points.", "The absorption of a small sphere of it in water has no strong, clear peak between 0.5 and 5 eV, but rises to 91 μm² per μm³ by 5 eV. The sphere's plasmon needs ε₁ near −3.5 and a small ε₂.", "From 2.36 eV to 3.10 eV, ε₁ is negative for one polarisation and positive for another, and that is the widest of several such stretches. But to count as hyperbolic it has to be larger in size than ε₂ in both, and no such range is 0.05 eV wide. Within that stretch it comes nearest at 2.93 eV, where ε is −2.0 + 24i along a, −4.6 + 25i along b and 5.0 + 26i along c.", "The remaining notes are on the crystal's structure and ground state.", "The ground state's bands, in r²SCAN+rVV10, touch or overlap only slightly, and that functional can close a real gap.", "Spin–orbit coupling takes the ground state's density of states at the Fermi level from 0.02 to 0.05 per eV per atom."]}, "run_times": {"this_property": ["r²SCAN+rVV10 single point with independent-particle optics (12 atoms, 96 k-points, 106 empty bands): 38 min on 4 vCPUs (AMD EPYC)."]}}